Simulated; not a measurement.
{"formula": "Sc4InAlN2", "space_group": "P-6m2", "property": "relaxed structure and formation energy", "method": {"name": "r²SCAN", "program": "dft", "known_error": "On compounds other than oxides and halides in our tests, it missed measured formation enthalpies by 0.06 eV per atom and volumes by 1.6% on average. Its competing phases and elements may have used any of our builds. Put on one zero, their energies agreed within 0.13 meV per atom in nine of ten, but about one magnetic run in fifty ended in another state."}, "notes": ["A learned potential took the relaxation's first steps, and DFT finished it. No distortion of lower symmetry was looked for, except any that an order of spins or orbitals brings, so the crystal may be unstable against one.", "The hull is built from a list of measured and predicted phases of these elements, in the same method. Most of those were relaxed by a learned potential and then loosely by DFT, which in a few left the potential's cell as it was.", "In our tests the cohesive energies of 22 transition metals missed by 0.4 eV per atom on average, and a compound carries its elements' errors in proportion.", "The states at the Fermi level are averaged over about 0.1 eV.", "A label such as Sc1 counts that element's sites, in the structure's order.", "Our list of phases has no other structure of this formula, so none was compared."], "values": {"formation_energy_eV_per_atom": -1.285, "energy_above_hull_meV_per_atom": 100, "cohesive_energy_eV_per_atom": 5.24, "band_gap_eV": 0.0, "states_at_fermi_level_per_eV_per_atom": 0.52, "unenhanced_sommerfeld_coefficient_mJ_per_K2_per_mol_of_atoms": 1.22, "density_g_per_cm3": 4.36, "volume_Å3_per_atom": 16.64, "magnetic_order": "none", "dimensions_of_bonding": 3, "is_polar": false, "nearest_neighbours_Å": {"Sc–N": 2.21, "Sc–Al": 3.03, "Sc–In": 3.14}, "neighbours": {"Sc1": "3 N at 2.24 Å, 3 Al at 3.03 Å and 9 Sc (3 at 3.06 and 6 at 3.24 Å)", "Sc2": "3 N at 2.21 Å, 9 Sc (3 at 3.06 and 6 at 3.24 Å) and 3 In at 3.14 Å", "In": "6 Sc at 3.14 Å and 6 In at 3.24 Å [anticuboctahedron]", "Al": "6 Sc at 3.03 Å and 6 Al at 3.24 Å [anticuboctahedron]", "N": "6 Sc (3 at 2.21 and 3 at 2.24 Å) [NSc₆ octahedron, angles 87 to 94°]"}, "lowest_mixture_of_other_formulas": [{"formula": "Sc3InN", "space_group": "Pm-3m", "share_of_atoms": 0.417, "formation_energy_eV_per_atom": -1.271, "structure_is_from": "the Materials Project"}, {"formula": "ScN", "space_group": "Fm-3m", "share_of_atoms": 0.333, "formation_energy_eV_per_atom": -2.18, "structure_is_from": "the Materials Project"}, {"formula": "ScAl2", "space_group": "Fd-3m", "share_of_atoms": 0.188, "formation_energy_eV_per_atom": -0.53, "structure_is_from": "the Materials Project"}, {"formula": "ScIn2", "space_group": "Cmmm", "share_of_atoms": 0.062, "formation_energy_eV_per_atom": -0.467, "structure_is_from": "the Materials Project"}], "energy_above_that_mixture_meV_per_atom": 100}, "structure": {"cell": {"a": 3.237, "c": 14.665}, "sites": [["Sc", "2g", 0, 0, 0.3378], ["Sc", "2h", "1/3", "2/3", 0.1724], ["In", "1a", 0, 0, 0], ["Al", "1d", "1/3", "2/3", 0.5], ["N", "2i", "2/3", "1/3", 0.2531]], "relaxed_in": "r²SCAN", "before_relaxation": {"source": "a calculated one from the Open Quantum Materials Database", "space_group": "P-6m2", "cell": {"a": 3.239, "c": 14.645}, "sites": [["Sc", "2g", 0, 0, 0.3383], ["Sc", "2h", "1/3", "2/3", 0.1722], ["In", "1a", 0, 0, 0], ["Al", "1d", "1/3", "2/3", 0.5], ["N", "2i", "2/3", "1/3", 0.2533]]}}, "notes_on_the_results": {"notes": ["Through its 3 N, each Sc shares edges with 3 Sc, and corners with 9 Sc (Sc–N–Sc 92 to 179°). That count leaves out In and Al.", "The formation energy is relative to hcp Sc (ferromagnetic in r²SCAN, unlike the real metal; the moments lower that metal by about 40 meV per Sc atom), tetragonal In, fcc Al and N₂ molecules.", "No lower state came from starting with parallel or opposed spins."]}, "run_times": {"relaxation_and_ground_state": ["The learned potential PET-MAD, first guess at the structure, which DFT may not use (8 atoms): 13 s on 4 vCPUs (AMD EPYC).", "r²SCAN single point, 10 runs (8 atoms): from 8 s (363 k-points, light settings) to 26 s (363 k-points, spin-polarised, light settings) on 4 vCPUs (Intel Xeon), summing to 2.9 min.", "r²SCAN single point, 2 runs (16 atoms, 288 k-points, spin-polarised, light settings): 15 to 18 s each on 16 vCPUs.", "r²SCAN relaxation (8 atoms, 432 k-points, 5 steps): 23 s on 4 vCPUs (Intel Xeon).", "r²SCAN single point with band energies (8 atoms, 432 k-points, bands at 150 k-points): 43 s on 4 vCPUs (Intel Xeon).", "Together these used 26 vCPU-minutes."]}}